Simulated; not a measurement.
{"formula": "GeVSe3", "space_group": "P2_1/m", "property": "magnetocrystalline anisotropy and orbital moments", "method": {"name": "r²SCAN with spin–orbit coupling, in the projected form, by second variation, summed by tetrahedra", "program": "dft", "known_error": "On 20 ferromagnetic metals in our tests, given their measured structures and orders, it had the measured easy direction for 16 and the anisotropy constant within a factor of two for 10, but another order can reverse its sign. r²SCAN has no unique form for spins that can tilt. On 60 random magnets with small cells, in the DFT code but with smearing, older PAW data and coarser k-meshes, the spin–orbit part in its multicollinear form, which we trust less, differed from the projected form's by a median of 21%, and had the other sign for 6. In the projected form, second variation came within 10% of self-consistent runs for 56 of the 58 of those that had both."}, "notes": ["The anisotropy is for 0 K, and includes the dipolar energy. We haven't tested the orbital moments against measurements.", "An element's sites are numbered as they come in the structure.", "The remaining notes are on the crystal's structure and ground state.", "r²SCAN+rVV10 can give a metal moments that are too large, or that the real one lacks, and can choose the wrong order."], "caution": "The crystal's structure or ground state is in some doubt; see the notes after the results.", "values": {"anisotropy_constant_MJ_per_m3": 0.11, "anisotropy_energy_meV_per_magnetic_atom": 0.072, "easy_axis": "b", "hard_axis": "[1 0 0.03]", "direction_is_clear_of_the_k_point_error": true, "orbital_moments_μB": {"spins along b": {"V": -0.029, "Se2": 0.008, "Se3": 0.004}, "spins along [−0.07 0 1]": {"V": -0.021, "Se2": 0.006, "Se3": 0.005}}}, "structure": {"cell": {"a": 6.62, "b": 3.568, "c": 9.182, "beta": 89.9}, "sites": [["Ge", "2e", 0.0672, 0.25, 0.2938], ["V", "2e", 0.4291, 0.25, 0.6631], ["Se", "2e", 0.1178, 0.25, 0.8346], ["Se", "2e", 0.4106, 0.25, 0.181], ["Se", "2e", 0.7456, 0.25, 0.4938]], "relaxed_in": "r²SCAN+rVV10", "starting_structure": "a calculated one from the Alexandria database"}, "ground_state": {"method": "r²SCAN+rVV10", "program": "dft", "energy_above_hull_meV_per_atom": 47, "magnetic_order": "antiferromagnetic"}, "notes_on_the_results": {"notes": ["In the calculated order, spins are parallel out to 3.57 Å, and opposed in all of the V–V pairs at 3.61 Å. The real crystal's pattern can be another.", "Spin–orbit coupling is added to the collinear state by second variation. In r²SCAN the spin moments within atomic spheres are Ge ±0.05, V ±1.80, Se2 ±0.13, Se3 ±0.09 μB.", "The easiest direction is b. Spins along [−0.07 0 1] cost 0.072 meV per magnetic atom more, and along [1 0 0.03], the hardest, 0.129. The barrier between the first two is K = 0.107 MJ/m³, to within about 0.021 from the k-points and how they are summed.", "In meV per magnetic atom, the energy along [−0.07 0 1] less that along b is made of +0.0248 from spin–orbit coupling in second variation with smearing, +0.0290 from removing the smearing and +0.0184 from the dipolar fields between the atoms (without a sample's shape). Half the change in each element's spin–orbit energy is Ge +0.0371, V +0.0102, Se −0.0247. That splits what two elements cause together equally between them, and would add up to the first part if second order were exact. The shares leave out what removing the smearing adds, so they are at best a rough guide to which element causes the anisotropy.", "Orbital moments are means over a site's atoms, projected on orthogonalised (Löwdin) atomic orbitals, in second variation, and positive where parallel to the atom's spin.", "The dipolar part is summed over the spin density of the run without spin–orbit coupling. It leaves out each atom's field on itself, taking an atom to be all the points that lie nearest to it. With touching spheres as the atoms, it would be +0.017 meV per magnetic atom, in place of +0.018.", "In its projected form, r²SCAN sees the spin density only along the direction that is being tested, so a tilt of the spins away from that direction has no exchange field.", "The finest k-mesh has 5,184 points. The directions' energies are summed on it by tetrahedra, which have no smearing but converge more slowly with the k-mesh. The density, the spin and orbital moments and the elements' shares have a Gaussian smearing of 0.1 eV. The PAW data and the cutoff, of 495 eV, are the defaults of the DFT code.", "The remaining notes are on the crystal's structure and ground state.", "The ground state's bands, in r²SCAN+rVV10, touch or overlap only slightly, and that functional can close a real gap."]}, "run_times": {"this_property": ["r²SCAN single point (10 atoms, 192 k-points, spin-polarised): 45 s on 8 vCPUs (Intel Xeon).", "NumPy and SciPy, dipolar sum over the spin density: 5 s on 8 vCPUs (Intel Xeon).", "r²SCAN single point with force-theorem magnetic anisotropy, continued from the converged state, 2 runs (10 atoms, 192 k-points, spin-polarised): 7.1 min (1,536-point k-mesh for the non-self-consistent bands) and 20 min (5,184-point k-mesh for the non-self-consistent bands) on 8 vCPUs (Intel Xeon).", "Together these used 3.8 vCPU-hours."]}}